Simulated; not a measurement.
{"formula": "EuInN", "space_group": "P4/nmm", "property": "plasma frequency and Fermi velocity", "method": {"name": "r²SCAN", "program": "The DFT code and BoltzTraP2 26.3.1", "known_error": "In our tests on 28 metals, its plasma frequencies missed the measured ones by 13% in the median and were mostly too high, most of all in the magnets Fe and FeSn, at 1.7 and 2.6 times the measured."}, "notes": ["BoltzTraP2 interpolated the bands from 405 irreducible k-points. The sums over the Fermi surface are at 300 K, without spin–orbit coupling. The plasma frequency is Drude's, unscreened. All electrons are taken to have one mean free path λ, which isn't calculated. Correlations that make electrons heavier are left out.", "These are the figures of the magnetic order that is given, and can change much with that order.", "The remaining notes are on the crystal's structure and ground state.", "r²SCAN puts Eu's filled 4f levels too high, which narrows the gap of a compound of divalent Eu or closes it, and its volume can be 5% too small. It also binds trivalent Eu too weakly, by about 0.6 eV for each Eu atom beyond its usual error, in our test against measurement.", "r²SCAN can choose the wrong magnetic order in a metal."], "structure": {"origin_choice": 2, "cell": {"a": 3.798, "c": 7.992}, "sites": [["Eu", "2c", 0.25, 0.25, 0.1468], ["In", "2c", 0.25, 0.25, 0.5812], ["N", "2c", 0.25, 0.25, 0.849]], "relaxed_in": "r²SCAN", "starting_structure": "a calculated one, made by putting other elements into a structure from the Materials Project or the Crystallography Open Database and relaxing it with the learned potential PET-OMat"}, "values": {"plasma_frequency_eV": 4.35, "rms_fermi_velocity_1e5_m_per_s": 4.35, "resistivity_times_mean_free_path_1e-16_ohm_m2": 18.0, "lowest_plasma_frequency_eV": 2.01, "highest_plasma_frequency_eV": 5.14, "resistivity_times_mean_free_path_along_best_axis_1e-16_ohm_m2": 13.9, "resistivity_times_mean_free_path_along_worst_axis_1e-16_ohm_m2": 43.0, "spin_polarisation_of_current_percent": -59}, "ground_state": {"method": "r²SCAN", "program": "dft", "energy_above_hull_meV_per_atom": 0, "magnetic_order": "ferromagnetic"}, "notes_on_the_results": {"notes": ["The plasma frequency is 5.14 eV in the ab plane and 2.01 along c, with a root mean square of 4.35.", "The resistivity times λ is 13.9 × 10⁻¹⁶ Ω m² in the ab plane and 43.0 along c, with a harmonic mean of 18.0.", "The mean plasma frequency is 1.98 eV for the majority spin and 3.88 eV for the minority spin, which add in squares. In these sums the two spins have 0.67 and 0.06 states per eV and atom, with root-mean-square velocities of 2.07 and 13.5 × 10⁵ m/s. With one relaxation time, the current's spin polarisation is 59%, in favour of the minority spin."]}, "run_times": {"this_property": ["r²SCAN single point with band energies (6 atoms, 784 k-points, bands at 72 k-points, spin-polarised): 39 s on 4 vCPUs (Intel Xeon).", "r²SCAN single point with band energies, 4 runs (6 atoms, 784 k-points, spin-polarised): from 17 s to 22 s (both of those: bands at 320 k-points) on 16 vCPUs (Intel Xeon), summing to 79 s.", "BoltzTraP2, band interpolation and Boltzmann transport, 3 runs (6 atoms, 20 bands): from 53 s (72 irreducible k-points) to 70 s (405 irreducible k-points) on 4 vCPUs (AMD EPYC), summing to 3.0 min.", "Together these used 36 vCPU-minutes."]}}